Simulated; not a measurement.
{"formula": "Ti2CoPt9", "space_group": "P4/mmm", "property": "magnetocrystalline anisotropy and orbital moments", "method": {"name": "r²SCAN with spin–orbit coupling, in the projected form, by second variation, summed by tetrahedra", "program": "dft", "known_error": "On 20 ferromagnetic metals in our tests, given their measured structures and orders, it had the measured easy direction for 16 and the anisotropy constant within a factor of two for 10, but another order can reverse its sign. r²SCAN has no unique form for spins that can tilt. On 60 random magnets with small cells, in the DFT code but with smearing, older PAW data and coarser k-meshes, the spin–orbit part in its multicollinear form, which we trust less, differed from the projected form's by a median of 21%, and had the other sign for 6. In the projected form, second variation came within 10% of self-consistent runs for 56 of the 58 of those that had both."}, "notes": ["These values belong to the calculated collinear order, which may well not be the real one, and another order would have others.", "In the calculated order, spins are opposed in half of the Co–Co pairs at 3.91 Å and in all at 5.53 Å. The real crystal's pattern can be another.", "With so heavy an element, second variation can be a third off a self-consistent result.", "The anisotropy is for 0 K, and includes the dipolar energy. We haven't tested the orbital moments against measurements.", "An element's sites are numbered as they come in the structure.", "The remaining notes are on the crystal's structure and ground state.", "r²SCAN can give a metal moments that are too large, or that the real one lacks, and can choose the wrong order."], "caution": "The crystal's structure or ground state is in some doubt; see the notes after the results.", "values": {"anisotropy_constant_MJ_per_m3": 0.61, "anisotropy_energy_meV_per_magnetic_atom": 0.68, "easy_axis": "c", "hard_axis": "b", "direction_is_clear_of_the_k_point_error": true, "orbital_moments_μB": {"spins along c": {"Ti": 0.003, "Co": 0.06, "Pt4": 0.006}, "spins along a": {"Ti": -0.001, "Co": 0.065, "Pt4": 0.009}}}, "structure": {"cell": {"a": 3.907, "c": 11.696}, "sites": [["Ti", "2g", 0, 0, 0.3271], ["Co", "1a", 0, 0, 0], ["Pt", "1c", 0.5, 0.5, 0], ["Pt", "2e", 0, 0.5, 0.5], ["Pt", "2h", 0.5, 0.5, 0.3339], ["Pt", "4i", 0, 0.5, 0.1676]], "relaxed_in": "r²SCAN", "starting_structure": "a calculated one from the Alexandria database"}, "ground_state": {"method": "r²SCAN", "program": "dft", "energy_above_hull_meV_per_atom": 0, "magnetic_order": "antiferromagnetic", "kind_of_order_is_decided_in_this_method": false}, "notes_on_the_results": {"notes": ["Spin–orbit coupling is added to the collinear state by second variation. In r²SCAN the spin moments within atomic spheres are Ti ±0.03, Co ±2.41 μB.", "The easiest direction is c. Spins along a cost 0.68 meV per magnetic atom more, and along b, the hardest, 0.71. The barrier between the first two is K = 0.61 MJ/m³, to within about 0.04 from the k-points and how they are summed. The order has less symmetry than the crystal, and this is for the domain whose spins are reversed by the shortest step along b and kept by that along a.", "In meV per magnetic atom, the energy along a less that along c is made of +0.76 from spin–orbit coupling in second variation with smearing, −0.06 from removing the smearing and −0.01 from the dipolar fields between the atoms (without a sample's shape). Half the change in each element's spin–orbit energy is Ti +0.02, Co +0.06, Pt +0.72. That splits what two elements cause together equally between them, and would add up to the first part if second order were exact.", "Orbital moments are means over a site's atoms, projected on orthogonalised (Löwdin) atomic orbitals, in second variation, and positive where parallel to the atom's spin.", "The dipolar part is summed over the spin density of the run without spin–orbit coupling. It leaves out each atom's field on itself, taking an atom to be all the points that lie nearest to it.", "In its projected form, r²SCAN sees the spin density only along the direction that is being tested, so a tilt of the spins away from that direction has no exchange field.", "The finest k-mesh has 1,440 points. The directions' energies are summed on it by tetrahedra, which have no smearing but converge more slowly with the k-mesh. The density, the spin and orbital moments and the elements' shares have a Gaussian smearing of 0.1 eV. The PAW data and the cutoff, of 627 eV, are the defaults of the DFT code.", "The remaining notes are on the crystal's structure and ground state.", "The magnetic order is undecided, since the states that were compared may fill their orbitals differently.", "In its magnetic order, a distortion shifts atoms by up to 0.02 Å, which is averaged out in the structure that is given."]}, "run_times": {"this_property": ["r²SCAN single point (24 atoms, 180 k-points, spin-polarised): 64 s on 16 vCPUs (Intel Xeon).", "NumPy and SciPy, dipolar sum over the spin density: 15 s on 16 vCPUs (Intel Xeon).", "r²SCAN single point with force-theorem magnetic anisotropy, continued from the converged state (24 atoms, 180 k-points, 1,440-point k-mesh for the non-self-consistent bands, spin-polarised): 13 min on 16 vCPUs (Intel Xeon).", "Together these used 3.7 vCPU-hours."]}}